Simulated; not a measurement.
{"formula": "CaVF5", "space_group": "C2/c", "property": "refractive index and optical absorption", "method": {"name": "r²SCAN+U by independent particles, moved to HSE06's gap, without excitons, local fields, phonons or spin–orbit coupling", "program": "dft", "known_error": "We have no test on magnets, and in our tests on 54 other crystals with direct gaps over 1.2 eV, it missed the refractive index measured below the gap by 3% on average."}, "notes": ["In a magnet one shift for all transitions is crude, and those within an ion's own shell, which colour many such crystals, are missing.", "The onsets share the error of HSE06's gap. In our tests on 44 magnetic insulators of 3d metals, HSE06 missed the measured gap, mostly an edge of absorption, by 0.7 eV on average, and was usually too wide.", "Coordinates of k are in the reciprocal axes of the conventional cell.", "The remaining notes are on the crystal's structure and ground state.", "In our tests on five chlorides and bromides, the gap in r²SCAN with a U was up to 1.5 eV too narrow. We have tested no fluoride, whose gap may be several eV too narrow.", "r²SCAN+U can choose the wrong magnetic order, or give one to a crystal that really has none."], "caution": "Some of these results are doubtful; see the notes after them.", "structure": {"cell": {"a": 9.044, "b": 6.463, "c": 7.686, "beta": 115.29}, "sites": [["Ca", "4e", 0, 0.4536, 0.25], ["V", "4a", 0, 0, 0], ["F", "4e", 0, 0.0875, 0.25], ["F", "8f", 0.0118, 0.2956, 0.9686], ["F", "8f", 0.2304, 0.02, 0.6192]], "relaxed_in": "r²SCAN+U (U = 1 eV on V)", "starting_structure": "a calculated one from the Open Quantum Materials Database"}, "values": {"refractive_index_at_long_wavelengths": 1.46, "electronic_permittivity": 2.14, "refractive_index_at_589_nm": 1.47, "refractive_index_at_589_nm_by_polarisation": {"along c": 1.44, "along b": 1.48, "perpendicular to the bc plane": 1.5}, "birefringence_at_long_wavelengths": 0.062, "birefringence_at_589_nm": 0.066, "abbe_number": 69, "onset_of_direct_absorption_at_1_per_μm_eV": 6.29, "onset_above_band_gap_eV": 2.62, "onset_of_direct_absorption_at_10_per_μm_eV": 6.34, "direct_absorption_at_589_nm_per_μm": 0, "efficiency_of_an_ideal_solar_cell_0.5_μm_thick_by_direct_absorption_percent": 0.1}, "ground_state": {"method": "r²SCAN+U", "program": "dft", "energy_above_hull_meV_per_atom": 0, "magnetic_order": "antiferromagnetic"}, "notes_on_the_results": {"notes": ["Every transition is moved up by 1.79 eV, which makes the least direct gap 3.66 eV, as in HSE06. That is also its band gap.", "The transition across r²SCAN+U's least direct gap, at the zone-boundary point k = (0.5, 0.5, 0), is forbidden or nearly so: its Kane energy 2|p|²/m is under 0.01 eV. No transition at that point up to 3.0 eV higher has a mean Kane energy of 1 eV.", "Direct absorption that is under 1 per μm, but can still matter in a thick piece, begins at the least direct gap of 3.66 eV.", "Some polarisation reaches 1 per μm at 4.95 eV, but from 4.97 to 5.88 eV none does, and only at 7.12 eV do they all. The first polarisation lies at 43° from a and the last perpendicular to the bc plane, 17° apart. In between, the strongest absorption falls back to 0.00 per μm, at 5.12 eV.", "Up to 11 eV, the mean ε₂, smoothed by 0.1 eV, has peaks of 0.16 at 6.4 eV, 1.1 at 7.5 eV, 0.98 at 8.8 eV and 2.1 at 10.1 eV.", "A weaker band lies below the main absorption, and the onset at 1 per μm may be either's.", "The remaining notes are on the crystal's structure and ground state.", "The crystal's relaxation moved far from the starting structure."]}, "run_times": {"this_property": ["HSE06 single point with band energies (14 atoms, 45 k-points, bands at 6 k-points, spin-polarised): 89 s on 16 vCPUs (Intel Xeon).", "r²SCAN+U single point with independent-particle optics (14 atoms, 196 k-points, 122 bands, k·p interpolation between the k-points, spin-polarised): 73 s on 16 vCPUs (Intel Xeon).", "r²SCAN+U single point with independent-particle optics (14 atoms, 196 k-points, 1 k-point for the optics, 41 empty bands, spin-polarised): 48 s on 16 vCPUs (Intel Xeon).", "Together these used 56 vCPU-minutes."]}}